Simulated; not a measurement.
{"formula": "Y2ZrFe9", "space_group": "R-3m", "property": "electric field gradients and quadrupole couplings", "method": {"name": "r²SCAN", "program": "dft", "known_error": "In our tests on 74 crystals, none a known magnet or with a U, 83 quadrupole couplings lay typically 10% from the measured ones, but small ones can be far off, and in four salts with nearly degenerate d orbitals Fe's Mössbauer splittings were mostly 1.6 to 3 times too large."}, "notes": ["The gradients are for atoms at rest. Vzz is the tensor's principal value of largest size. A coupling is the size of eQVzz/h, for the isotope's tabulated quadrupole moment Q (Stone, IAEA, INDC(NDS)-0833, 2021). A site's number counts its element's sites in the structure's order.", "At Y, Fe1, Fe2 and Fe3, a coarser mesh of k-points may change the gradient by up to a quarter, or by 0.04 × 10²¹ V/m² where it is small.", "The gradients are those of the magnetic state, whose order, uneven filling of the orbitals or slight distortion can give a site a gradient or an asymmetry that the structure's symmetry forbids. Where it makes a site's atoms differ, the largest is given. An NQR line leaves out the hyperfine field of that order, which would split it.", "The remaining notes are on the crystal's structure and ground state.", "r²SCAN puts the magnetic metals Cr, Fe and Co too low in energy beside many of their compounds, so one that has been made can seem unstable, most of all where that element is among its competing phases.", "r²SCAN can give a metal moments that are too large, or that the real one lacks, and can choose the wrong order."], "values": {"sites": {"Y": {"Vzz_1e21_V_per_m2": -0.26, "asymmetry": 0.0}, "Zr": {"Vzz_1e21_V_per_m2": 6.79, "asymmetry": 0.0, "Vzz_axis": "along c", "isotope": "91Zr", "quadrupole_coupling_size_MHz": 28.9, "highest_NQR_line_MHz": 8.67}, "Fe1": {"Vzz_1e21_V_per_m2": -5.15, "asymmetry": 0.0}, "Fe2": {"Vzz_1e21_V_per_m2": -7.06, "asymmetry": 0.0}, "Fe3": {"Vzz_1e21_V_per_m2": -5.67, "asymmetry": 0.49}}}, "structure": {"cell": {"a": 5.093, "c": 24.447}, "sites": [["Y", "6c", 0, 0, 0.1415], ["Zr", "3a", 0, 0, 0], ["Fe", "3b", 0, 0, 0.5], ["Fe", "6c", 0, 0, 0.3326], ["Fe", "18h", 0.1659, 0.8341, 0.4133]], "relaxed_in": "r²SCAN", "starting_structure": "a calculated one from the Alexandria database"}, "ground_state": {"method": "r²SCAN", "program": "dft", "energy_above_hull_meV_per_atom": 77, "magnetic_order": "ferrimagnetic"}, "run_times": {"this_property": ["r²SCAN single point with electric field gradients, 2 runs (12 atoms, spin-polarised): 24 s (500 k-points) and 47 s (1,323 k-points) on 16 vCPUs (AMD EPYC)."]}}